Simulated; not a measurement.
{"formula": "Sr2CaAsCl3", "space_group": "P4/mmm", "property": "refractive index and optical absorption", "method": {"name": "r²SCAN+rVV10 by independent particles, moved to HSE06's gap, without excitons, local fields, phonons or spin–orbit coupling", "program": "dft", "known_error": "In our tests on 54 crystals with direct gaps over 1.2 eV, it missed the refractive index measured below the gap by 3% on average, while Abbe numbers were about a quarter too high, and absorption near the edge was often only half the measured."}, "notes": ["The onsets share the error of HSE06's gap. In our tests on 150 semiconductors to which it gave 1 to 4 eV, HSE06 missed the measured gap by 0.3 eV on average, and was up to about 1 eV too narrow in ionic ones.", "The remaining notes are on the crystal's structure and ground state.", "The gap in r²SCAN+rVV10 is typically 20 to 30% too narrow, by our tests."], "caution": "Some of these results are doubtful; see the notes after them.", "values": {"refractive_index_at_long_wavelengths": 2.01, "electronic_permittivity": 4.05, "refractive_index_at_589_nm": 2.19, "refractive_index_at_589_nm_by_polarisation": {"across c": 2.16, "along c": 2.24}, "birefringence_at_long_wavelengths": 0.038, "birefringence_at_589_nm": 0.082, "abbe_number": null, "onset_of_direct_absorption_at_1_per_μm_eV": 2.4, "onset_above_band_gap_eV": 0.01, "onset_of_direct_absorption_at_10_per_μm_eV": 2.94, "direct_absorption_at_589_nm_per_μm": 0, "efficiency_of_an_ideal_solar_cell_0.5_μm_thick_by_direct_absorption_percent": 14.2}, "structure": {"cell": {"a": 6.006, "c": 5.851}, "sites": [["Sr", "2e", 0, 0.5, 0.5], ["Ca", "1a", 0, 0, 0], ["As", "1b", 0, 0, 0.5], ["Cl", "1d", 0.5, 0.5, 0.5], ["Cl", "2f", 0, 0.5, 0]], "relaxed_in": "r²SCAN+rVV10", "starting_structure": "a calculated one from the Open Quantum Materials Database"}, "ground_state": {"method": "r²SCAN+rVV10", "program": "dft", "energy_above_hull_meV_per_atom": 36, "magnetic_order": "none"}, "notes_on_the_results": {"notes": ["Every transition is moved up by 0.52 eV, which makes the least direct gap 2.39 eV, as in HSE06. That is also its band gap.", "The transition across r²SCAN+rVV10's least direct gap, at Γ, is allowed: its Kane energy 2|p|²/m is 1.84 eV, as a mean over polarisations (1.3 across c and 2.9 along c). Several states lie at each end, and the Kane energy is summed over those at one end.", "The polarisations' onsets lie close together: their spread, from where one reaches 1 per μm to where all do, is 0.03 eV.", "Up to 9 eV, the mean ε₂, smoothed by 0.1 eV, has peaks of 3.1 at 5.9 eV and 4.5 at 7.3 eV.", "The mean index rises by 0.2238 from 656 to 486 nm, for an Abbe number of 5.3, which doesn't count, since the crystal absorbs at or near those wavelengths.", "Sunlight (AM1.5G) offers 7.7 mA/cm² above the band gap of 2.39 eV, of which a film 500 nm thick on a mirror, with no reflection at its front, absorbs 7.4. With only the radiative loss of a perfect absorber with that gap, a film's efficiency would be 14.2%.", "Spin–orbit coupling, which is left out, narrows the band gap by 0.06 eV, and may move the onsets by as much."]}, "run_times": {"this_property": ["HSE06 single point with band energies (7 atoms, 54 k-points, bands at 2 k-points): 16 s on 16 vCPUs (Intel Xeon).", "r²SCAN+rVV10 single point with independent-particle optics (7 atoms, 5×5×5 k-mesh, 86 bands, k·p interpolation between the k-points): 26 s on 4 vCPUs (Intel Xeon).", "r²SCAN+rVV10 single point with independent-particle optics (7 atoms, 5×5×5 k-mesh, 1 k-point for the optics, 29 empty bands): 14 s on 4 vCPUs (Intel Xeon).", "Together these used 6.9 vCPU-minutes."]}}